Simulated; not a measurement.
{"formula": "La3PdSn3", "space_group": "C2/m", "property": "Mössbauer parameters", "of": {"nucleus": "119Sn"}, "method": {"name": "r²SCAN", "program": "dft", "known_error": "In our tests its isomer shifts missed 27 measured ones by 0.12 mm/s on average, and its splittings were typically a quarter off, and too large for tin(II)."}, "notes": ["The parameters are for atoms at rest. Velocities are for the γ ray of 23.87 keV. The splitting has the sign of eQVzz, for the excited level's tabulated quadrupole moment Q of −132 mb (Stone, IAEA, INDC(NDS)-0833, 2021). A site's number counts its element's sites in the structure's order.", "The hyperfine field rests on the calculated magnetic order, leaves out its orbital and dipolar parts, and isn't given as a value. At Sb in Pd₂MnSb it was 15% too large (Phys. Rev. C 13, OSTI 7362589).", "The isomer shift is against CaSnO₃ or SnO₂, from the density at the nucleus by a straight line that is fitted to the measured shifts of 27 sites. How well it ranks similar crystals hasn't been tested.", "Spin–orbit coupling is left out, which can move the gradients at and beside Sn. In our tests it moved some heavy elements' by next to nothing, and Bi's in Bi₂Se₃ by over half.", "The gradients are those of the magnetic state, whose order, uneven filling of the orbitals or slight distortion can give a site a gradient or an asymmetry that the structure's symmetry forbids.", "The remaining notes are on the crystal's structure and ground state.", "r²SCAN can give a metal moments that are too large, or that the real one lacks, and can choose the wrong order."], "caution": "The crystal's structure or ground state is in some doubt; see the notes after the results.", "structure": {"cell": {"a": 11.656, "b": 4.752, "c": 15.664, "beta": 110.34}, "sites": [["La", "4i", 0.0389, 0, 0.3858], ["La", "4i", 0.0991, 0, 0.9231], ["La", "4i", 0.2458, 0, 0.2345], ["Pd", "4i", 0.2496, 0, 0.609], ["Sn", "4i", 0.3598, 0, 0.4598], ["Sn", "4i", 0.3782, 0, 0.922], ["Sn", "4i", 0.4621, 0, 0.763]], "relaxed_in": "r²SCAN", "starting_structure": "a guess, made by putting other elements into a known structure and scaling its cell"}, "values": {"sites": {"Sn1": {"isomer_shift_mm_per_s": 1.87, "quadrupole_splitting_mm_per_s": -1.59, "Vzz_1e21_V_per_m2": 19.1, "asymmetry": 0.02, "Vzz_axis": "along a", "contact_hyperfine_field_T": null}, "Sn2": {"isomer_shift_mm_per_s": 1.96, "quadrupole_splitting_mm_per_s": 1.34, "Vzz_1e21_V_per_m2": -15.7, "asymmetry": 0.4, "Vzz_axis": "along b", "contact_hyperfine_field_T": null}, "Sn3": {"isomer_shift_mm_per_s": 1.89, "quadrupole_splitting_mm_per_s": -1.45, "Vzz_1e21_V_per_m2": 17.3, "asymmetry": 0.19, "Vzz_axis": "towards a neighbouring Sn", "contact_hyperfine_field_T": null}}, "mean_isomer_shift_mm_per_s": 1.91}, "ground_state": {"method": "r²SCAN", "program": "dft", "energy_above_hull_meV_per_atom": 14, "magnetic_order": "ferromagnetic", "kind_of_order_is_decided_in_this_method": false}, "notes_on_the_results": {"notes": ["At Sn1 the calculation gives a contact hyperfine field of +0.2 T, counted as positive along the crystal's net spin moment.", "At Sn2 the calculation gives a contact hyperfine field of −7.5 T, counted as positive along the crystal's net spin moment.", "At Sn3 the calculation gives a contact hyperfine field of −1.8 T, counted as positive along the crystal's net spin moment.", "By Löwdin's projections, Sn1's valence shell holds 1.39 s and 2.94 p electrons, of which the p orbital along the axis of Vzz holds 0.83 electrons, and the two across it 1.06 each on average; Sn2's valence shell holds 1.37 s and 2.95 p electrons, of which the p orbital along the axis of Vzz holds 1.12 electrons, and the two across it 0.91 each on average; Sn3's valence shell holds 1.37 s and 3.05 p electrons, of which the p orbital along the axis of Vzz holds 0.85 electrons, and the two across it 1.10 each on average. These counts move charge from anions to cations, so they compare only between sites with like neighbours, and to about 0.03 electron. In our tests such counts followed large changes of a gradient, but not always those of about 10%. In a few test crystals an s electron was worth about +3.6 mm/s of shift, and a p electron −0.4.", "The remaining notes are on the crystal's structure and ground state.", "The magnetic order is undecided, since the lowest states are too close to rank with confidence."]}, "run_times": {"this_property": ["r²SCAN single point with electric field gradients, 2 runs (14 atoms, spin-polarised): 62 s (288 k-points) and 2.0 min (540 k-points) on 16 vCPUs (AMD EPYC).", "r²SCAN single point (14 atoms, 300 k-points, spin-polarised): 2.2 min on 16 vCPUs (AMD EPYC).", "Together these used 84 vCPU-minutes."]}}